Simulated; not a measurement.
{"formula": "Rb2C2O4", "space_group": "Pbam", "property": "refractive index and optical absorption", "method": {"name": "r²SCAN by independent particles, moved to HSE06's gap, without excitons, local fields, phonons or spin–orbit coupling", "program": "dft", "known_error": "In our tests on 54 crystals with direct gaps over 1.2 eV, it missed the refractive index measured below the gap by 3% on average, while Abbe numbers were about a quarter too high, and absorption near the edge was often only half the measured."}, "notes": ["Local fields, which are strong in a molecule or a molecular ion, would lower the index most along its bonds, and can halve the birefringence, though they hardly changed a carbonate's.", "Coordinates of k are in the reciprocal axes of the conventional cell.", "The remaining notes are on the crystal's structure and ground state.", "The gap in r²SCAN is typically 20 to 30% too narrow, by our tests."], "structure": {"cell": {"a": 6.307, "b": 11.304, "c": 3.601}, "sites": [["Rb", "4g", 0.0957, 0.1514, 0], ["C", "4h", 0.0682, 0.4411, 0.5], ["O", "4h", 0.0325, 0.6549, 0.5], ["O", "4h", 0.2338, 0.9524, 0.5]], "relaxed_in": "r²SCAN", "starting_structure": "a calculated one from the Materials Project"}, "values": {"refractive_index_at_long_wavelengths": 1.57, "electronic_permittivity": 2.47, "refractive_index_at_589_nm": 1.59, "refractive_index_at_589_nm_by_polarisation": {"along a": 1.67, "along b": 1.61, "along c": 1.47}, "birefringence_at_long_wavelengths": 0.187, "birefringence_at_589_nm": 0.2, "abbe_number": 57, "onset_of_direct_absorption_at_1_per_μm_eV": 6.32, "onset_above_band_gap_eV": 1.63, "onset_of_direct_absorption_at_10_per_μm_eV": 6.52, "direct_absorption_at_589_nm_per_μm": 0, "efficiency_of_an_ideal_solar_cell_0.5_μm_thick_by_direct_absorption_percent": 0.0}, "ground_state": {"method": "r²SCAN", "program": "dft", "energy_above_hull_meV_per_atom": 29, "magnetic_order": "none"}, "notes_on_the_results": {"notes": ["Every transition is moved up by 1.28 eV, which makes the least direct gap 4.69 eV, as in HSE06. That is also its band gap.", "The transition across r²SCAN's least direct gap, at the zone-boundary point k = (0, 0, 0.5), is forbidden or nearly so: its Kane energy 2|p|²/m is under 0.01 eV. The first transition at that point whose mean Kane energy is 1 eV or more lies 1.84 eV higher.", "Direct absorption that is under 1 per μm, but can still matter in a thick piece, begins at the least direct gap of 4.69 eV.", "Some polarisation reaches 1 per μm at 5.05 eV, and each has done so by 6.43 eV. But they don't all reach it at once until 7.95 eV. By axis, it is first reached at 6.42 eV along a, 6.28 eV along b and 5.05 eV along c.", "Up to 12 eV, the mean ε₂, smoothed, has peaks of 2.8 at 7.0 eV, 2.8 at 9.5 eV and 2.8 at 10.1 eV.", "The onsets share the error of HSE06's gap. In our tests on crystals other than halides to which it gave 4 to 6 eV, HSE06 missed 14 measured band gaps by 0.4 eV on average, nearly always too narrow, and 28 edges of absorption by as much, either way."]}, "run_times": {"this_property": ["HSE06 single point with band energies (16 atoms, 30 k-points, bands at 6 k-points): 15 s on 16 vCPUs (AMD EPYC).", "r²SCAN single point with independent-particle optics, 2 runs (16 atoms, 72 k-points): 16 s (1 k-point for the optics, 27 empty bands) and 2.4 min (53 empty bands) on 4 vCPUs (AMD EPYC).", "Together these used 15 vCPU-minutes."]}}